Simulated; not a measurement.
{"formula": "Pb2ZrTiO6", "space_group": "R3m", "property": "a dopant's or impurity's charge states, levels and formation energy", "of": {"defect": "Li on Pb's site", "site": ["Pb", "3a", 0, 0, 0]}, "series": ["Guests on Pb's site in Pb2ZrTiO6 (R3m)", "Li on Pb's site in different crystals"], "results": {"r²SCAN": {"method": {"name": "r²SCAN supercell at one k-point, searched from several starting structures in PBEsol, corrected for its size, and set against HSE06's band edges", "program": "VASP 6.6.1 for the supercells and the alignment of the band edges, and our DFT code for the host's permittivities, gap in HSE06 and competing phases, with our own scripts for the search, the relaxations and the size correction", "known_error": "As it's run here, 23 levels of single acceptors were 0.20 eV from measured ones on average, or 48% of their mean depth, and mostly too deep. It gave no value for 1 more, which may be the harder ones. The tests of the method as it's run here weren't blind: the calculation, and our rules for which values count, were refined after results on those cases had been seen, though nothing was fitted to them. With earlier builds and no larger supercell, a blind test missed our pass mark on 15 acceptors, whose depths were 0.20 eV from measured ones on average (75% of the mean depth), and mostly too large. Formation energies were checked only for 8 interstitial 3d metals in Si, and were 0.43 eV (16%) from measured ones on average, and mostly too low.", "formation_energies": "They are VASP's, and aren't shifted to our DFT code's, since no repeat in that code gave one. Only one of the host's elements is set by our DFT code's formation energy of the host. VASP's PAW files here are lighter, and on 247 binary compounds such files' formation energies differed from our DFT code's by 2% on average, but by up to 0.6 eV an ion in oxides."}, "values": {"stable_charges": null, "transition_levels": null, "formation_energy_with_fermi_level_at_valence_band_top_eV": null, "formation_energy_with_fermi_level_in_mid_gap_eV": null}}, "HSE06": {"method": {"name": "HSE06 supercell at one k-point, with the atoms relaxed from where r²SCAN left them after a search in PBEsol, and corrected for its size", "program": "Our DFT code, after the semilocal runs in VASP 6.6.1, with our own scripts for the search, the relaxations and the size correction", "known_error": "As it's run here, 22 levels of single acceptors were 0.12 eV from measured ones on average, or 29% of their mean depth. It gave no value for 2 more, which may be the harder ones. The tests of the method as it's run here weren't blind: the calculation, and our rules for which values count, were refined after results on those cases had been seen, though nothing was fitted to them."}, "values": {"stable_charges": null, "transition_levels": null}}, "DD-RSH-CAM": {"method": {"name": "DD-RSH-CAM supercell at one k-point, with the atoms relaxed from where r²SCAN left them after a search in PBEsol, and corrected for its size", "program": "Our DFT code, after the semilocal runs in VASP 6.6.1, with our own scripts for the search, the relaxations and the size correction", "known_error": "As it's run here, 20 levels of single acceptors were 0.53 eV from measured ones on average, or 122% of their mean depth, and mostly too deep. We count that as a miss. It gave no value for 4 more, which may be the harder ones. The tests of the method as it's run here weren't blind: the calculation, and our rules for which values count, were refined after results on those cases had been seen, though nothing was fitted to them."}, "values": {"stable_charges": null, "transition_levels": null}}}, "agreement": "No functional gave this defect settled charges or levels, so there are none to compare.", "explaining_quantities": {"about": "These are for the first supercell, and the charges that came out stable, except those whose energy is only an estimate. Each functional relaxes from the last one's structure, and stops once it's predicted to gain under 8 meV more (16 in r²SCAN, after its first step), so distances may be a few hundredths of an Å off its own minimum, or still the last one's. One k-point can split bonds that should be equal, by as much as 6% for a soft centre in a narrow gap, and so a splitting of that size doesn't show a real distortion. A guest's move off its site may be false too. Orbitals are Kohn–Sham ones at the supercell's one k-point, which misses the band edges, and count from that functional's own valence-band top with no correction for the cell's charge, so they aren't transition levels. The nearest atoms needn't all be bonded.", "host_band_edges_on_r²SCAN's_structure_with_the_mean_potentials_aligned": {"r²SCAN": {"valence_band_top_eV": 0.0, "conduction_band_bottom_eV": 2.99}, "HSE06": {"valence_band_top_eV": -0.43, "conduction_band_bottom_eV": 3.45}}, "r²SCAN": {"moments_and_shares": "within VASP's atomic spheres", "nearest_atoms_of_the_replaced_atom_Å": {"O": [2.47, 2.47, 2.47, 2.91, 2.91, 2.91, 2.92, 2.92, 2.93]}, "by_charge": {"+1": {"is_settled": false, "nearest_atoms_Å": {"O": [1.97, 2.01, 2.04, 2.77, 2.83, 3.02, 3.06], "Ti": [2.89], "Zr": [3.04]}, "guest_off_its_site_Å": 0.54, "largest_move_of_a_host_atom_Å": 1.49, "the_cell's_moment_μB": 0, "highest_filled_orbital": {"eV": -0.18, "percent_on_the_guest": 0}, "lowest_empty_orbital": {"eV": 2.91, "percent_on_the_guest": 0}}, "-1": {"is_settled": false, "no_atom_moved_in_this_functional": true, "nearest_atoms_Å": {"O": [1.98, 1.99, 1.99, 3.15, 3.16, 3.17, 3.18, 3.18], "Ti": [2.63]}, "guest_off_its_site_Å": 0.7, "largest_move_of_a_host_atom_Å": 0.08, "the_cell's_moment_μB": 0, "highest_filled_orbital": {"eV": -0.28, "percent_on_the_guest": 0}, "lowest_empty_orbital": {"eV": 3.09, "percent_on_the_guest": 0}}}}, "HSE06": {"moments_and_shares": "Hirshfeld's and Voronoi's, in our DFT code", "nearest_atoms_of_the_replaced_atom_Å": {"O": [2.42, 2.43, 2.43, 2.92, 2.92, 2.92, 2.93, 2.93, 2.93]}, "by_charge": {"+3": {"is_settled": false, "nearest_atoms_Å": {"O": [1.98, 2.02, 2.28, 2.71, 2.84, 3.07, 3.12], "Ti": [2.82], "Zr": [3.15]}, "guest_off_its_site_Å": 0.47, "largest_move_of_a_host_atom_Å": 1.62, "the_cell's_moment_μB": 0, "highest_filled_orbital": {"eV": -0.2, "percent_on_the_guest": 0}, "lowest_empty_orbital": {"eV": 2.33, "percent_on_the_guest": 0}}, "-1": {"is_settled": false, "nearest_atoms_Å": {"O": [1.94, 1.95, 1.96, 3.16, 3.17, 3.18, 3.18, 3.19], "Ti": [2.59]}, "guest_off_its_site_Å": 0.7, "largest_move_of_a_host_atom_Å": 0.09, "the_cell's_moment_μB": 0, "highest_filled_orbital": {"eV": -0.3, "percent_on_the_guest": 0}, "lowest_empty_orbital": {"eV": 4.06, "percent_on_the_guest": 0}}}}, "DD-RSH-CAM": {"moments_and_shares": "Hirshfeld's and Voronoi's, in our DFT code", "nearest_atoms_of_the_replaced_atom_Å": {"O": [2.4, 2.41, 2.41, 2.93, 2.93, 2.93, 2.94, 2.94, 2.94]}, "by_charge": {"+3": {"is_settled": false, "nearest_atoms_Å": {"O": [1.94, 2.01, 2.28, 2.73, 2.92, 3.08, 3.15], "Ti": [2.79], "Zr": [3.12]}, "guest_off_its_site_Å": 0.49, "largest_move_of_a_host_atom_Å": 1.63, "the_cell's_moment_μB": 0, "highest_filled_orbital": {"eV": -0.21, "percent_on_the_guest": 0}, "lowest_empty_orbital": {"eV": 2.93, "percent_on_the_guest": 0}}, "+2": {"is_settled": false, "nearest_atoms_Å": {"O": [1.92, 1.93, 2.19, 2.6, 2.64, 3.14], "Ti": [2.85], "Zr": [2.94, 3.02]}, "guest_off_its_site_Å": 0.7, "largest_move_of_a_host_atom_Å": 1.63, "the_cell's_moment_μB": 1, "moment_on_the_guest_μB": 0.0, "highest_filled_orbital": {"eV": -0.26, "percent_on_the_guest": 0}, "lowest_empty_orbital": {"eV": 2.73, "percent_on_the_guest": 1}}, "-1": {"is_settled": false, "nearest_atoms_Å": {"O": [1.93, 1.93, 1.94, 3.17, 3.18, 3.19, 3.19, 3.2], "Ti": [2.57]}, "guest_off_its_site_Å": 0.71, "largest_move_of_a_host_atom_Å": 0.1, "the_cell's_moment_μB": 0, "highest_filled_orbital": {"eV": -0.28, "percent_on_the_guest": 0}, "lowest_empty_orbital": {"eV": 4.72, "percent_on_the_guest": 0}}}}}, "structure": {"host": {"relaxed_in": "r²SCAN", "relaxed_by": "our DFT code", "cell": {"a": 5.734, "c": 14.243}, "sites": [["Pb", "3a", 0, 0, 0], ["Pb", "3a", 0, 0, 0.4975], ["Zr", "3a", 0, 0, 0.7297], ["Ti", "3a", 0, 0, 0.2297], ["O", "9b", 0.1667, 0.8333, 0.2936], ["O", "9b", 0.1768, 0.8232, 0.7988]], "starting_structure": "a calculated one from the Materials Project"}, "defect_in_r²SCAN": {"supercell_vectors_Å": [[5.734, -6.621, -4.748], [-2.867, 8.276, -4.748], [5.734, 6.621, 4.748]], "the_16_nearest_atoms_from_the_guest_by_charge_Å": {"+1, not settled": [["O", 1.28, 1.49, 0.19], ["O", 0.48, -1.34, 1.42], ["O", -1.01, 0.83, 1.56], ["O", -2.59, 0.05, -0.99], ["O", -1.12, -2.41, -0.97], ["Ti", 0.15, -0.05, 2.89], ["O", -1.2, 2.6, -0.96], ["Zr", -2.52, 1.63, 0.48], ["O", 1.66, 2.39, -0.94], ["Zr", 0.24, -3.12, 0.46], ["O", 1.78, -2.53, -0.97], ["O", 3.31, 0.02, -0.98], ["Ti", -2.54, -1.64, -1.92], ["O", -1.31, -0.88, -3.32], ["O", 1.71, -0.9, -3.21], ["O", 0.07, 1.81, -3.3]], "-1, not settled": [["O", 1.33, 0.78, 1.25], ["O", -1.36, 0.74, 1.25], ["O", 0.01, -1.55, 1.25], ["Ti", -0.01, 0.0, 2.63], ["O", 2.89, 0.0, -1.26], ["O", 1.45, 2.53, -1.24], ["O", -1.47, 2.52, -1.24], ["O", -1.47, -2.53, -1.24], ["O", 1.46, -2.55, -1.24], ["O", -2.94, 0.01, -1.25], ["Zr", 2.81, 1.61, 0.21], ["Zr", -0.01, -3.24, 0.21], ["Zr", -2.81, 1.62, 0.21], ["Pb", 2.83, -1.66, 1.65], ["Pb", -2.87, -1.61, 1.67], ["Pb", 0.04, 3.31, 1.65]]}}}, "notes": {"on all the methods": ["Charges from +3 to −1 were calculated, in a supercell of 60 atoms whose images lie 10.0 Å apart. There, at one mean-value k-point, away from Γ, VASP relaxed 51 defect structures with PBEsol, and then, with r²SCAN, the best at each charge that the defect held. A relaxation stops, often at its first step in the second functional, once it is predicted to gain under 4 meV more in the first or 8 meV in the second (16 after its first step), and that gain is counted. One that runs out of steps may have up to 50 meV left. The size correction (after Kumagai and Oba) uses a static permittivity of 30 to 177 by axis. Each of two sites of Pb had its own search through the charges. The numbers here are for the site Pb1, on which the defect costs least in r²SCAN, to within 0.05 eV, at a charge of +1.", "At a charge of +3 at least one starting structure didn't settle, or moved atoms too far out for this cell, and is left out.", "The levels on the other site are only for information, and are from r²SCAN's energies, counted from HSE06's valence-band top. On Pb2 it costs 0.02 eV less in mid-gap, and has (+1/−1) at 0.18 eV.", "Only the nearest neighbours are listed, so longer bonds may be left out.", "An element's sites are numbered in the order in which the structure lists them.", "Every value leaves out spin–orbit coupling, which in r²SCAN narrows the host's gap by 0.03 eV (1%).", "The host was relaxed with its symmetry kept. On a coarser k-mesh that both codes took, VASP's gap with the supercell's PAW files differs from our DFT code's in HSE06 by −0.056 eV (−1.4%), and in DD-RSH-CAM by +0.013 eV (+0.3%). The conduction-band bottom is set by our DFT code's gap, so depths below it from VASP's cells would change by as much against VASP's own.", "DD-RSH-CAM's share of exact exchange comes from the electronic permittivity in r²SCAN, and wasn't made self-consistent. Fitted to the screening in the random-phase approximation on r²SCAN's bands, its inverse range is 1.40 Å⁻¹.", "The search can miss a lower structure. In the quickest 59 settled defects of a random sample, twelve further random starting structures at each charge that they held lowered the least energy at some Fermi level by over 0.1 eV in 8, in r²SCAN's first supercell, and by up to 1.3 eV (26% of that gap). This record's search had no such random structures.", "To scale any error here, 0.1 eV is 2.6% of this crystal's gap in HSE06. The tests and other runs of ours that the methods' notes cite mostly used earlier builds of the programs."], "on r²SCAN": ["The band edges are HSE06's, by our DFT code, 3.9 eV apart, with the top placed by VASP. Aligned by the mean electrostatic potential, HSE06's valence-band top lies 0.43 eV below r²SCAN's, and its conduction-band bottom 0.46 eV above r²SCAN's, whose gap is 2.99 eV with the supercell's settings. Unless it is said below, a deep level stays put while those edges move, so its depth changes by that edge's shift.", "The defect's levels aren't settled, since at a charge of +3 a rearrangement reached the far half of the cell. Started from the same rearrangement, the perfect supercell gains nothing that matters in PBEsol, so the rearrangement is the defect's own, and reaches too far for this cell.", "The study goes on without counting those runs of the defect, so none of the numbers below is settled. As the Fermi level rises through the gap, the defect's charge goes from +1 to −1. (+1/−1) lies 0.28 eV above the valence-band top and 3.60 eV below the conduction-band bottom. It takes more than one electron at once (negative U), and there the charge 0 lies 0.22 eV higher with its hole self-trapped (and its self-interaction taken out). A missing state could only deepen the acceptor level.", "At a charge of −1, it has 3 O at 1.99 Å, where Pb had 9 O at 2.44 to 2.92 Å (of which 6 O are now 3.15 to 3.19 Å away), and lies 0.7 Å off the site. At a charge of +1, it has 7 O at 1.97 to 3.06 Å, where Pb had 9 O at 2.44 to 2.92 Å (of which 2 O are now 3.24 to 3.46 Å away), and lies 0.5 Å off the site, and one O atom has moved 1.5 Å off its site, and two O have formed a bond of 1.50 Å.", "Formation energy, not settled: 0.47 eV with the Fermi level in mid-gap (1.86 eV at the valence-band top and −1.47 eV at the conduction-band bottom), under the conditions of growth that favour the defect most, with chemical potentials, counted from the elements at 0 K, of −2.95 eV for Li and −1.39 eV for Pb, in equilibrium with O₂ gas at 1000 K and 1 bar, solid PbO from the Materials Project, solid PbTiO₃ from the Materials Project and solid Li₂TiO₃ from the Materials Project. Where the energy is below zero, the defect would form until it had moved the Fermi level. These energies put the crystal 31 meV per atom above its competing phases of other formulas, so it is taken as level with them, which narrows the chemical potentials' range or fixes them.", "These further numbers aren't settled. A state at a charge of +3 isn't counted, since a rearrangement reached the far half of the cell. If it is counted, then by r²SCAN's own states, at +3, +2, +1 and −1, without the trapped one, (+3/−1) lies 0.56 eV above the valence-band top. The distortion that traps the hole costs 1.08 eV, so that its light would peak at 2.75 eV.", "The chemical potentials rest on energies at 0 K in r²SCAN, by our DFT code, of the elements, the host and any competing phases, each relaxed within its symmetry and searched for lower magnetic states in small cells. Those phases were picked from lists of known and predicted crystals by earlier calculations and learned potentials' estimates, so one may have been missed. Unmeasured cells that seem to be only the host with a little of the guest weren't counted.", "This Li has no valence electron left to give once the defect's charge is −1, so at +1 the further holes are on the host's atoms."], "on HSE06": ["The defect's levels aren't settled, since at a charge of +3 a rearrangement reached the far half of the cell. Started from the same rearrangement, the perfect supercell gains nothing that matters in PBEsol, so the rearrangement is the defect's own, and reaches too far for this cell. The study goes on without counting those runs of the defect, so none of the numbers below is settled.", "Our DFT code then relaxed the perfect cell and six of the defect's structures in HSE06, on the same lattice. The perfect cell's atoms moved by up to 0.04 Å, which gained 0.07 eV, and the defect's structures were given the same moves beforehand. The valence-band top and the gap of 3.92 eV are HSE06's by our DFT code for the crystal's own cell, whose atoms were relaxed likewise, but on a k-mesh and with its symmetry kept. That widened the gap by 0.04 eV.", "At each structure's end our DFT code searched for a lower electronic state, with the net spin free. The atoms were held in that search, so it can miss a state that is lower only once they have moved. For the states that count it found none more than 0.03 eV lower.", "As the Fermi level rises through the gap, the defect's charge goes from +3 to −1. (+3/−1) lies 0.46 eV above the valence-band top and 3.45 eV below the conduction-band bottom. It takes more than one electron at once (negative U), and there the charge +2 lies 0.10 eV higher, +1 lies 0.15 eV higher and 0 lies 0.46 eV higher by a hydrogen-like estimate.", "Counting from the valence-band top, the study from r²SCAN's energies, in HSE06's gap of 3.88 eV on r²SCAN's structure, has (+1/−1) at 0.28 eV.", "At a charge of −1, it has 3 O at 1.95 Å, where Pb had 3 O at 2.40 Å, and lies 0.7 Å off the site. At a charge of +3, it has 3 O at 1.98 to 2.28 Å, where Pb had 3 O at 2.40 Å, and lies 0.5 Å off the site, and one O atom has moved 1.6 Å off its site, and two O have formed a bond of 1.44 Å.", "The defect's own relaxation in HSE06 gained 0.11 eV at +3, 0.18 eV at +2, 0.07 eV at +1, 0.10 eV at 0 and 0.01 eV at −1.", "These further numbers aren't settled. Another state at a charge of +3 isn't counted, since a rearrangement reached the far half of the cell before the hybrid's own relaxation. If it is counted, then by HSE06's own states, at +3, +2, +1, 0 and −1, the uncounted state at a charge of +3 misses being stable by 0.03 eV.", "This Li has no valence electron left to give once the defect's charge is −1, so at +3 the further holes are on the host's atoms."], "on DD-RSH-CAM": ["The defect's levels aren't settled, since at a charge of +3 a rearrangement reached the far half of the cell. Started from the same rearrangement, the perfect supercell gains nothing that matters in PBEsol, so the rearrangement is the defect's own, and reaches too far for this cell. The study goes on without counting those runs of the defect, so none of the numbers below is settled.", "Our DFT code then relaxed the perfect cell and six of the defect's structures in DD-RSH-CAM, on the same lattice. The perfect cell's atoms moved by up to 0.06 Å, which gained 0.17 eV, and the defect's structures were given the same moves beforehand. The valence-band top and the gap of 4.42 eV are DD-RSH-CAM's by our DFT code for the crystal's own cell, whose atoms were relaxed likewise, but on a k-mesh and with its symmetry kept. That widened the gap by 0.05 eV. DD-RSH-CAM's share of exact exchange falls from 100% at short range to 16% at long range, which is the inverse of the crystal's electronic permittivity, and is half way between at 0.3 Å. Where a band edge is made of d levels whose shell isn't full, DD-RSH-CAM's gap can be far too wide: by 1 to 3 eV in the monoxides from MnO to NiO (Liu et al., 2020, J. Phys.: Condens. Matter 32, 015502). In our tests it is 0.7 eV too wide in TiO₂, whose shell is empty, and in LiCoO₂, whose cobalt has no moment, it is 6.5 eV where HSE06 gives 4.2.", "At each structure's end our DFT code searched for a lower electronic state, with the net spin free. The atoms were held in that search, so it can miss a state that is lower only once they have moved. For the states that count it found none more than 0.03 eV lower.", "As the Fermi level rises through the gap, the defect's charge goes from +3 to +2, then −1. (+3/+2) lies 0.58 eV above the valence-band top and 3.84 eV below the conduction-band bottom. (+2/−1) lies 0.77 eV above the valence-band top and 3.65 eV below the conduction-band bottom. It takes more than one electron at once (negative U), and there the charge +1 lies 0.15 eV higher and 0 lies 0.43 eV higher.", "Counting from the valence-band top, the study from r²SCAN's energies, in HSE06's gap of 3.9 eV, has (+1/−1) at 0.28 eV. That puts (+1/−1) 3.60 eV below HSE06's conduction-band bottom.", "At a charge of −1, it has 3 O at 1.93 Å, where Pb had 3 O at 2.38 Å, and lies 0.7 Å off the site. At a charge of +2, with one unpaired electron and 93% of the atoms' spin on two O, it has 3 O at 1.92 to 2.19 Å, where Pb had 3 O at 2.38 Å, and lies 0.7 Å off the site, and one O atom has moved 1.6 Å off its site, and two O have formed a bond of 1.29 Å. At a charge of +3, it has 3 O at 1.94 to 2.28 Å, where Pb had 3 O at 2.38 Å, and lies 0.5 Å off the site, and one O atom has moved 1.6 Å off its site, and two O have formed a bond of 1.42 Å.", "The defect's own relaxation in DD-RSH-CAM gained 0.29 eV at +3, 0.34 eV at +2, 0.17 eV at +1, 0.24 eV at 0 and 0.02 eV at −1.", "At a charge of 0 the defect can capture an electron from the conduction-band bottom, which frees 4.08 eV. Its luminescence isn't settled, since its levels aren't, so these numbers are only for information. The atoms then move, by 6.6 amu^½ Å in mass-weighted distance, and give 1.37 eV to phonons, so the emission peaks at 2.71 eV. Of that relaxation, 0.34 eV is the correction for the cell's size, mostly for the ions' polarisation beyond it. The motion and its forces are only those within the cell. By the forces that set off that motion, the phonons' mean energy is 52 meV, and so the Huang–Rhys factor is 26. That makes the band 0.63 eV wide at half its height in the cold, and 0.72 eV at 300 K. The two states' parabolas cross 1.3 eV up, which is the classical barrier to capture without light. Any error in DD-RSH-CAM's gap passes into these energies. This capture is at the level (0/−1), 0.34 eV above the valence-band top and 4.08 eV below the conduction-band bottom. That isn't among the levels above, since the state at a charge of 0 misses being stable by 0.43 eV where it comes nearest. In that state, with one unpaired electron and 80% of the atoms' spin on one O, it has 3 O at 1.89 to 2.00 Å, where Pb had 3 O at 2.38 Å, and lies 0.7 Å off the site.", "These further numbers aren't settled. Another state at a charge of +3 isn't counted, since a rearrangement reached the far half of the cell before the hybrid's own relaxation. If it is counted, then by DD-RSH-CAM's own states, at +3, +2, +1, 0 and −1, the uncounted state at a charge of +3 misses being stable by 0.32 eV.", "This Li has no valence electron left to give once the defect's charge is −1, so at +3 the further holes are on the host's atoms."]}, "run_times": ["HSE06 single point, with a search for lower states, in our DFT code (60 atoms): 533 s on 8 vCPUs (Intel Xeon).", "HSE06 relaxation, with a search for lower states, in our DFT code, 7 runs (60 atoms): 265 to 3,217 s each on 8 vCPUs (AMD EPYC, Intel Xeon).", "HSE06 band edges of the host in our DFT code (10 atoms): 26 s on 16 vCPUs (AMD EPYC).", "HSE06 relaxation of the host's own cell in our DFT code (10 atoms): 149 s on 8 vCPUs (Intel Xeon).", "HSE06 band edges of the host in our DFT code (10 atoms): 80 s on 8 vCPUs (Intel Xeon).", "DD-RSH-CAM single point, with a search for lower states, in our DFT code, 2 runs (60 atoms): 428 to 486 s each on 8 vCPUs (AMD EPYC, Intel Xeon).", "DD-RSH-CAM relaxation, with a search for lower states, in our DFT code, 8 runs (60 atoms): 654 to 2,561 s each on 8 vCPUs (AMD EPYC, Intel Xeon).", "DD-RSH-CAM band edges of the host in our DFT code (10 atoms): 46 s on 16 vCPUs (AMD EPYC).", "DD-RSH-CAM relaxation of the host's own cell in our DFT code (10 atoms): 126 s on 8 vCPUs (AMD EPYC).", "DD-RSH-CAM band edges of the host in our DFT code (10 atoms): 94 s on 8 vCPUs (AMD EPYC)."]}